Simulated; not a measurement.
{"material": "amorphous Y₀.₇Zr₀.₃O₁.₆₅ on GaN", "family": "amorphous insulators on GaN and silicon carbide", "design": {"channel": "GaN", "host": "Y", "guest": "Zr", "share": 0.3, "nitrogen": 0}, "what": "one periodic stack of amorphous Y₀.₇Zr₀.₃O₁.₆₅ and GaN(0001), with two interfaces", "formula": "Ga120Y28Zr12H18N120O75", "method": "Quenched from the melt with the learned potential PET-MAD, and partly relaxed in r²SCAN with the channel's inner planes held. The barriers use this stack's line-up, HSE06 edges for the channel, and dielectric-dependent PBE0 edges for the vibrating glass. The channel is two mirrored halves, whose backs are capped with hydrogen and face each other across a gap.", "check_against_measurements": {"summary": "Barriers for holes were compared with 18 photoemission values from three groups, mostly of simple oxides on GaN. A change of insulator within one group's values was 0.63 eV off, against 1.03 eV for predicting no change, but among the metal oxides alone it was hardly better than predicting no change. Barriers for electrons failed the same check (1.6 eV off, no better than no change), and oxynitrides, the interface's own dipole and the other properties are unchecked.", "properties": {"barrier for holes": {"bar": "missed, with an error in a change of 0.63 eV, where 0.5 was allowed and predicting no change gives 1.03", "least_change_taken_as_resolved": "0.65 eV"}}, "failed": {"barrier for electrons": "an error in a change of 1.63 eV, against a bar of 0.50 and 1.60 for predicting no change"}}, "known_limit": "Against 12 measured cases on GaN and SiC, ten of this method's conduction edges were within about 0.8 eV, as often high as low. MgO's was about 3 eV too low, and that of an oxide of Al and Ti 1.5 eV too high. So a change in the barrier for electrons between insulators was no better than predicting none.", "caveats": ["By our own rule, a cell is partly crystallised if its cations' strongest Bragg peak is over half a perfect crystal's. Glassy ones have 0.15 to 0.4 of it, and some lie between.", "The hybrid's gaps of these glasses can miss those of real films by about 2 eV either way. Silica's is 9.9 eV against a measured 8.9 (Afanas'ev and Stesmans, 2000), and MgO's barriers on GaN are 2.3 eV for holes and 0.1 for electrons, against a measured 1.2 and 2.8 (Supardan and colleagues, 2019)."], "quench_ps": 13.8, "partly_crystallised": false, "strongest_bragg_peak_of_the_cations": 0.182, "barriers_ev": {"electrons": 1.546, "holes": 1.329}, "r2scan_gap_at_one_k_point_ev": 1.972, "largest_force_left_ev_angstrom": 0.362, "structure_from_learned_potential": {"lattice_angstrom": [[9.567, 5.524, 0.0], [-9.567, 5.524, 0.0], [0.0, 0.0, 48.285]], "sites_fractional": [["Ga", 0.0071, 0.5007, 0.5808], ["Ga", 0.1679, 0.8282, 0.5799], ["Ga", 0.0014, 0.9972, 0.5836], ["Ga", 0.1735, 0.3324, 0.584], ["Ga", 0.3344, 0.6637, 0.582], ["Ga", 0.3332, 0.1608, 0.5796], ["Ga", 0.5031, 0.5037, 0.5811], ["Ga", 0.6664, 0.8368, 0.5813], ["Ga", 0.4991, 0.9976, 0.5815], ["Ga", 0.6695, 0.336, 0.5792], ["Ga", 0.8369, 0.6711, 0.5782], ["Ga", 0.8328, 0.1669, 0.5831], ["N", 0.1694, 0.6641, 0.567], ["N", 0.3344, 0.997, 0.5669], ["N", 0.1667, 0.1646, 0.5687], ["N", 0.3349, 0.4963, 0.5682], ["N", 0.5004, 0.833, 0.5675], ["N", 0.4997, 0.3337, 0.5684], ["N", 0.6672, 0.6689, 0.5675], ["N", 0.8368, 0.002, 0.5694], ["N", 0.6675, 0.1668, 0.568], ["N", 0.8388, 0.5022, 0.5674], ["N", 0.0038, 0.8357, 0.567], ["N", 0.0045, 0.3311, 0.5694], ["Ga", 0.1673, 0.6662, 0.5271], ["Ga", 0.3338, 0.9994, 0.527], ["Ga", 0.1658, 0.1665, 0.528], ["Ga", 0.3328, 0.4991, 0.5278], ["Ga", 0.4998, 0.8331, 0.5276], ["Ga", 0.4996, 0.3336, 0.5273], ["Ga", 0.666, 0.6671, 0.5271], ["Ga", 0.8343, 0.0005, 0.5283], ["Ga", 0.6669, 0.1659, 0.5276], ["Ga", 0.8347, 0.5003, 0.527], ["Ga", 0.0012, 0.8348, 0.5271], ["Ga", 0.0009, 0.3326, 0.5283], ["N", 0.0, 0.5, 0.514], ["N", 0.1667, 0.8333, 0.514], ["N", 0.0, 0.0, 0.514], ["N", 0.1667, 0.3333, 0.514], ["N", 0.3333, 0.6667, 0.514], ["N", 0.3333, 0.1667, 0.514], ["N", 0.5, 0.5, 0.514], ["N", 0.6667, 0.8333, 0.514], ["N", 0.5, 0.0, 0.514], ["N", 0.6667, 0.3333, 0.514], ["N", 0.8333, 0.6667, 0.514], ["N", 0.8333, 0.1667, 0.514], ["Ga", 0.0, 0.5, 0.4735], ["Ga", 0.1667, 0.8333, 0.4735], ["Ga", 0.0, 0.0, 0.4735], ["Ga", 0.1667, 0.3333, 0.4735], ["Ga", 0.3333, 0.6667, 0.4735], ["Ga", 0.3333, 0.1667, 0.4735], ["Ga", 0.5, 0.5, 0.4735], ["Ga", 0.6667, 0.8333, 0.4735], ["Ga", 0.5, 0.0, 0.4735], ["Ga", 0.6667, 0.3333, 0.4735], ["Ga", 0.8333, 0.6667, 0.4735], ["Ga", 0.8333, 0.1667, 0.4735], ["N", 0.1667, 0.6667, 0.4603], ["N", 0.3333, 1.0, 0.4603], ["N", 0.1667, 0.1667, 0.4603], ["N", 0.3333, 0.5, 0.4603], ["N", 0.5, 0.8333, 0.4603], ["N", 0.5, 0.3333, 0.4603], ["N", 0.6667, 0.6667, 0.4603], ["N", 0.8333, 1.0, 0.4603], ["N", 0.6667, 0.1667, 0.4603], ["N", 0.8333, 0.5, 0.4603], ["N", 0.0, 0.8333, 0.4603], ["N", 1.0, 0.3333, 0.4603], ["Ga", 0.1667, 0.6667, 0.4197], ["Ga", 0.3333, 1.0, 0.4197], ["Ga", 0.1667, 0.1667, 0.4197], ["Ga", 0.3333, 0.5, 0.4197], ["Ga", 0.5, 0.8333, 0.4197], ["Ga", 0.5, 0.3333, 0.4197], ["Ga", 0.6667, 0.6667, 0.4197], ["Ga", 0.8333, 1.0, 0.4197], ["Ga", 0.6667, 0.1667, 0.4197], ["Ga", 0.8333, 0.5, 0.4197], ["Ga", 0.0, 0.8333, 0.4197], ["Ga", 1.0, 0.3333, 0.4197], ["N", 0.0, 0.5, 0.4065], ["N", 0.1667, 0.8333, 0.4065], ["N", 0.0, 0.0, 0.4065], ["N", 0.1667, 0.3333, 0.4065], ["N", 0.3333, 0.6667, 0.4065], ["N", 0.3333, 0.1667, 0.4065], ["N", 0.5, 0.5, 0.4065], ["N", 0.6667, 0.8333, 0.4065], ["N", 0.5, 0.0, 0.4065], ["N", 0.6667, 0.3333, 0.4065], ["N", 0.8333, 0.6667, 0.4065], ["N", 0.8333, 0.1667, 0.4065], ["Ga", 0.0, 0.5, 0.3659], ["Ga", 0.1667, 0.8333, 0.3659], ["Ga", 0.0, 0.0, 0.3659], ["Ga", 0.1667, 0.3333, 0.3659], ["Ga", 0.3333, 0.6667, 0.3659], ["Ga", 0.3333, 0.1667, 0.3659], ["Ga", 0.5, 0.5, 0.3659], ["Ga", 0.6667, 0.8333, 0.3659], ["Ga", 0.5, 0.0, 0.3659], ["Ga", 0.6667, 0.3333, 0.3659], ["Ga", 0.8333, 0.6667, 0.3659], ["Ga", 0.8333, 0.1667, 0.3659], ["N", 0.1667, 0.6667, 0.3527], ["N", 0.3333, 1.0, 0.3527], ["N", 0.1667, 0.1667, 0.3527], ["N", 0.3333, 0.5, 0.3527], ["N", 0.5, 0.8333, 0.3527], ["N", 0.5, 0.3333, 0.3527], ["N", 0.6667, 0.6667, 0.3527], ["N", 0.8333, 1.0, 0.3527], ["N", 0.6667, 0.1667, 0.3527], ["N", 0.8333, 0.5, 0.3527], ["N", 0.0, 0.8333, 0.3527], ["N", 1.0, 0.3333, 0.3527], ["H", 0.3333, 1.0, 0.3316], ["H", 0.1667, 0.1667, 0.3316], ["H", 0.3333, 0.5, 0.3316], ["H", 0.5, 0.8333, 0.3316], ["H", 0.6667, 0.6667, 0.3316], ["H", 0.6667, 0.1667, 0.3316], ["H", 0.8333, 0.5, 0.3316], ["H", 0.0, 0.8333, 0.3316], ["H", 1.0, 0.3333, 0.3316], ["Ga", 0.0042, 0.5068, 0.9975], ["Ga", 0.1731, 0.8414, 0.9981], ["Ga", 0.0008, 0.0018, 0.007], ["Ga", 0.1689, 0.3374, 0.9989], ["Ga", 0.3345, 0.6671, 0.9986], ["Ga", 0.3344, 0.1715, 0.9993], ["Ga", 0.5023, 0.5031, 0.9989], ["Ga", 0.6642, 0.836, 0.9995], ["Ga", 0.4945, 0.9986, 0.0007], ["Ga", 0.6668, 0.3347, 0.007], ["Ga", 0.8357, 0.6704, 0.9984], ["Ga", 0.8368, 0.1731, 0.0006], ["N", 0.1678, 0.6718, 0.0122], ["N", 0.3326, 0.006, 0.0139], ["N", 0.167, 0.1701, 0.0136], ["N", 0.3354, 0.5001, 0.0132], ["N", 0.4994, 0.8344, 0.0137], ["N", 0.501, 0.3365, 0.0139], ["N", 0.67, 0.671, 0.0126], ["N", 0.8333, 0.0033, 0.0134], ["N", 0.6667, 0.1669, 0.0139], ["N", 0.8357, 0.5035, 0.0125], ["N", 0.0019, 0.8345, 0.0132], ["N", 0.003, 0.3404, 0.0128], ["Ga", 0.1675, 0.6675, 0.0527], ["Ga", 0.3327, 0.0004, 0.0537], ["Ga", 0.1685, 0.1691, 0.0544], ["Ga", 0.3338, 0.5006, 0.0532], ["Ga", 0.4992, 0.8325, 0.0536], ["Ga", 0.4985, 0.334, 0.0545], ["Ga", 0.667, 0.667, 0.0531], ["Ga", 0.8315, 0.9998, 0.0545], ["Ga", 0.6662, 0.165, 0.0546], ["Ga", 0.8361, 0.5023, 0.0539], ["Ga", 0.0008, 0.8317, 0.0541], ["Ga", 0.0013, 0.3353, 0.0532], ["N", 0.0, 0.5, 0.067], ["N", 0.1667, 0.8333, 0.067], ["N", 0.0, 0.0, 0.067], ["N", 0.1667, 0.3333, 0.067], ["N", 0.3333, 0.6667, 0.067], ["N", 0.3333, 0.1667, 0.067], ["N", 0.5, 0.5, 0.067], ["N", 0.6667, 0.8333, 0.067], ["N", 0.5, 0.0, 0.067], ["N", 0.6667, 0.3333, 0.067], ["N", 0.8333, 0.6667, 0.067], ["N", 0.8333, 0.1667, 0.067], ["Ga", 0.0, 0.5, 0.1076], ["Ga", 0.1667, 0.8333, 0.1076], ["Ga", 0.0, 0.0, 0.1076], ["Ga", 0.1667, 0.3333, 0.1076], ["Ga", 0.3333, 0.6667, 0.1076], ["Ga", 0.3333, 0.1667, 0.1076], ["Ga", 0.5, 0.5, 0.1076], ["Ga", 0.6667, 0.8333, 0.1076], ["Ga", 0.5, 0.0, 0.1076], ["Ga", 0.6667, 0.3333, 0.1076], ["Ga", 0.8333, 0.6667, 0.1076], ["Ga", 0.8333, 0.1667, 0.1076], ["N", 0.1667, 0.6667, 0.1208], ["N", 0.3333, 1.0, 0.1208], ["N", 0.1667, 0.1667, 0.1208], ["N", 0.3333, 0.5, 0.1208], ["N", 0.5, 0.8333, 0.1208], ["N", 0.5, 0.3333, 0.1208], ["N", 0.6667, 0.6667, 0.1208], ["N", 0.8333, 1.0, 0.1208], ["N", 0.6667, 0.1667, 0.1208], ["N", 0.8333, 0.5, 0.1208], ["N", 0.0, 0.8333, 0.1208], ["N", 1.0, 0.3333, 0.1208], ["Ga", 0.1667, 0.6667, 0.1614], ["Ga", 0.3333, 1.0, 0.1614], ["Ga", 0.1667, 0.1667, 0.1614], ["Ga", 0.3333, 0.5, 0.1614], ["Ga", 0.5, 0.8333, 0.1614], ["Ga", 0.5, 0.3333, 0.1614], ["Ga", 0.6667, 0.6667, 0.1614], ["Ga", 0.8333, 1.0, 0.1614], ["Ga", 0.6667, 0.1667, 0.1614], ["Ga", 0.8333, 0.5, 0.1614], ["Ga", 0.0, 0.8333, 0.1614], ["Ga", 1.0, 0.3333, 0.1614], ["N", 0.0, 0.5, 0.1746], ["N", 0.1667, 0.8333, 0.1746], ["N", 0.0, 0.0, 0.1746], ["N", 0.1667, 0.3333, 0.1746], ["N", 0.3333, 0.6667, 0.1746], ["N", 0.3333, 0.1667, 0.1746], ["N", 0.5, 0.5, 0.1746], ["N", 0.6667, 0.8333, 0.1746], ["N", 0.5, 0.0, 0.1746], ["N", 0.6667, 0.3333, 0.1746], ["N", 0.8333, 0.6667, 0.1746], ["N", 0.8333, 0.1667, 0.1746], ["Ga", 0.0, 0.5, 0.2152], ["Ga", 0.1667, 0.8333, 0.2152], ["Ga", 0.0, 0.0, 0.2152], ["Ga", 0.1667, 0.3333, 0.2152], ["Ga", 0.3333, 0.6667, 0.2152], ["Ga", 0.3333, 0.1667, 0.2152], ["Ga", 0.5, 0.5, 0.2152], ["Ga", 0.6667, 0.8333, 0.2152], ["Ga", 0.5, 0.0, 0.2152], ["Ga", 0.6667, 0.3333, 0.2152], ["Ga", 0.8333, 0.6667, 0.2152], ["Ga", 0.8333, 0.1667, 0.2152], ["N", 0.1667, 0.6667, 0.2284], ["N", 0.3333, 1.0, 0.2284], ["N", 0.1667, 0.1667, 0.2284], ["N", 0.3333, 0.5, 0.2284], ["N", 0.5, 0.8333, 0.2284], ["N", 0.5, 0.3333, 0.2284], ["N", 0.6667, 0.6667, 0.2284], ["N", 0.8333, 1.0, 0.2284], ["N", 0.6667, 0.1667, 0.2284], ["N", 0.8333, 0.5, 0.2284], ["N", 0.0, 0.8333, 0.2284], ["N", 1.0, 0.3333, 0.2284], ["H", 0.3333, 1.0, 0.2495], ["H", 0.1667, 0.1667, 0.2495], ["H", 0.3333, 0.5, 0.2495], ["H", 0.5, 0.8333, 0.2495], ["H", 0.6667, 0.6667, 0.2495], ["H", 0.6667, 0.1667, 0.2495], ["H", 0.8333, 0.5, 0.2495], ["H", 0.0, 0.8333, 0.2495], ["H", 1.0, 0.3333, 0.2495], ["Y", 0.3733, 0.3161, 0.6433], ["Zr", 0.6027, 0.3031, 0.7681], ["Zr", 0.0029, 0.2585, 0.8734], ["O", 0.0707, 0.1087, 0.8629], ["Y", 0.033, 0.7017, 0.9341], ["O", 0.5723, 0.0127, 0.6773], ["Zr", 0.241, 0.9963, 0.7623], ["Y", 0.1106, 0.1872, 0.8132], ["Y", 0.4248, 0.6031, 0.7053], ["O", 0.496, 0.5966, 0.9088], ["O", 0.1584, 0.9565, 0.9009], ["O", 0.0808, 0.7923, 0.7639], ["O", 0.8253, 0.1824, 0.6213], ["O", 0.2235, 0.1465, 0.6718], ["O", 0.8297, 0.8269, 0.8422], ["O", 0.2427, 0.4128, 0.7934], ["Zr", 0.844, 0.5117, 0.6371], ["O", 0.5524, 0.8752, 0.9022], ["O", 0.1287, 0.0179, 0.7934], ["O", 0.8423, 0.1724, 0.8998], ["O", 0.32, 0.2835, 0.8334], ["O", 0.3364, 0.6515, 0.6186], ["O", 0.016, 0.9796, 0.6216], ["O", 0.8297, 0.6728, 0.6166], ["Zr", 0.6746, 0.6811, 0.6402], ["O", 0.9597, 0.422, 0.8626], ["Y", 0.9318, 0.408, 0.8168], ["O", 0.3699, 0.8474, 0.789], ["Y", 0.631, 0.6231, 0.7549], ["O", 0.7619, 0.5914, 0.6669], ["O", 0.4786, 0.6539, 0.7886], ["O", 0.9197, 0.9851, 0.7206], ["O", 0.9383, 0.6831, 0.8921], ["Y", 0.0045, 0.3172, 0.6444], ["Y", 0.1897, 0.739, 0.705], ["O", 0.5377, 0.4334, 0.7841], ["Y", 0.6162, 0.0755, 0.8776], ["O", 0.8024, 0.8187, 0.7782], ["Y", 0.6966, 0.4336, 0.701], ["O", 0.9598, 0.2331, 0.8303], ["O", 0.1782, 0.8675, 0.9607], ["Y", 0.683, 0.6878, 0.9391], ["O", 0.3376, 0.924, 0.7313], ["Y", 0.3916, 0.0992, 0.6993], ["O", 0.5002, 0.9981, 0.6194], ["O", 0.8022, 0.8289, 0.9026], ["O", 0.5204, 0.5125, 0.6213], ["Y", 0.4482, 0.8114, 0.6459], ["O", 0.853, 0.6817, 0.9606], ["O", 0.3385, 0.2002, 0.9624], ["Y", 0.5354, 0.0425, 0.8118], ["Y", 0.1438, 0.3861, 0.7516], ["Y", 0.6243, 0.7585, 0.8761], ["O", 0.608, 0.9275, 0.8437], ["Y", 0.002, 0.3387, 0.9381], ["O", 0.5347, 0.6134, 0.8403], ["Y", 0.3438, 0.3687, 0.9329], ["O", 0.7114, 0.2635, 0.7961], ["O", 0.0016, 0.4959, 0.6197], ["O", 0.1598, 0.3259, 0.9612], ["O", 0.4853, 0.001, 0.9636], ["O", 0.3669, 0.2343, 0.905], ["Y", 0.7349, 0.9698, 0.6929], ["O", 0.8339, 0.1798, 0.9629], ["Y", 0.5024, 0.8885, 0.7494], ["Y", 0.638, 0.1749, 0.645], ["O", 0.1846, 0.3231, 0.6229], ["Y", 0.9687, 0.8054, 0.8093], ["O", 0.5931, 0.7737, 0.7305], ["Zr", 0.0971, 0.1464, 0.7014], ["O", 0.1824, 0.6788, 0.9054], ["O", 0.2, 0.3512, 0.7107], ["O", 0.5222, 0.2733, 0.6706], ["Zr", 0.8344, 0.0051, 0.757], ["O", 0.2279, 0.1018, 0.7302], ["O", 0.9482, 0.151, 0.6775], ["O", 0.5212, 0.5033, 0.9615], ["O", 0.5493, 0.5059, 0.7163], ["O", 0.4313, 0.1197, 0.7804], ["O", 0.1466, 0.3672, 0.9029], ["O", 0.0539, 0.4921, 0.7748], ["O", 0.8276, 0.3718, 0.6662], ["Zr", 0.9759, 0.8747, 0.8785], ["O", 0.0027, 0.1787, 0.7693], ["Zr", 0.4292, 0.4629, 0.8137], ["O", 0.594, 0.7442, 0.6721], ["Y", 0.3441, 0.0543, 0.934], ["O", 0.1709, 0.8241, 0.6178], ["O", 0.2969, 0.6264, 0.7444], ["Y", 0.3672, 0.691, 0.9208], ["O", 0.4731, 0.0995, 0.8501], ["O", 0.22, 0.9043, 0.6763], ["O", 0.333, 0.6512, 0.9618], ["O", 0.6801, 0.3592, 0.6176], ["O", 0.9984, 0.5117, 0.9591], ["Y", 0.6624, 0.816, 0.8137], ["Y", 0.2952, 0.1284, 0.8676], ["O", 0.9831, 0.5768, 0.7182], ["Zr", 0.9548, 0.5901, 0.7589], ["O", 0.3287, 0.1415, 0.6187], ["Y", 0.0877, 0.6529, 0.866], ["O", 0.5446, 0.1109, 0.9143], ["O", 0.0904, 0.8418, 0.847], ["O", 0.6646, 0.9708, 0.7842], ["O", 0.6694, 0.8491, 0.9615], ["O", 0.749, 0.5028, 0.7492], ["O", 0.5713, 0.2405, 0.7287], ["O", 0.3098, 0.6783, 0.6816], ["Y", 0.6564, 0.0246, 0.9391], ["O", 0.6598, 0.8297, 0.6197], ["Zr", 0.2769, 0.6406, 0.7911], ["Zr", 0.1705, 0.9702, 0.6393], ["O", 0.1703, 0.6027, 0.8255], ["O", 0.7171, 0.0515, 0.7325], ["O", 0.8976, 0.5855, 0.8014]]}, "structure_after_r2scan": {"lattice_angstrom": [[9.567, 5.524, 0.0], [-9.567, 5.524, 0.0], [0.0, 0.0, 48.285]], "sites_fractional": [["Ga", 0.0038, 0.4996, 0.5813], ["Ga", 0.1658, 0.8279, 0.5803], ["Ga", 0.9984, 0.9957, 0.5837], ["Ga", 0.1684, 0.3307, 0.5838], ["Ga", 0.332, 0.6622, 0.5819], ["Ga", 0.3297, 0.1589, 0.5801], ["Ga", 0.4993, 0.5006, 0.5811], ["Ga", 0.6638, 0.8347, 0.5812], ["Ga", 0.4962, 0.996, 0.5813], ["Ga", 0.6664, 0.3341, 0.5793], ["Ga", 0.8339, 0.6693, 0.5785], ["Ga", 0.8289, 0.1651, 0.5831], ["N", 0.1665, 0.6631, 0.5674], ["N", 0.3317, 0.9962, 0.5671], ["N", 0.1639, 0.1633, 0.5689], ["N", 0.3317, 0.4944, 0.5681], ["N", 0.498, 0.8316, 0.5675], ["N", 0.4964, 0.3312, 0.5684], ["N", 0.6639, 0.6663, 0.5675], ["N", 0.8343, 0.0007, 0.5694], ["N", 0.6646, 0.1654, 0.568], ["N", 0.8359, 0.5007, 0.5675], ["N", 0.0012, 0.8341, 0.5673], ["N", 0.0006, 0.3301, 0.5694], ["Ga", 0.1669, 0.6662, 0.5273], ["Ga", 0.3335, 0.9994, 0.5271], ["Ga", 0.1656, 0.1664, 0.5282], ["Ga", 0.3325, 0.4989, 0.5278], ["Ga", 0.4995, 0.833, 0.5275], ["Ga", 0.4991, 0.3332, 0.5274], ["Ga", 0.6657, 0.6668, 0.5272], ["Ga", 0.8341, 0.0005, 0.5283], ["Ga", 0.6665, 0.1658, 0.5276], ["Ga", 0.8346, 0.5004, 0.5271], ["Ga", 0.0009, 0.8346, 0.5273], ["Ga", 0.0005, 0.3326, 0.5284], ["N", 0.0, 0.5, 0.514], ["N", 0.1667, 0.8333, 0.514], ["N", 0.0, 0.0, 0.514], ["N", 0.1667, 0.3333, 0.514], ["N", 0.3333, 0.6667, 0.514], ["N", 0.3333, 0.1667, 0.514], ["N", 0.5, 0.5, 0.514], ["N", 0.6667, 0.8333, 0.514], ["N", 0.5, 0.0, 0.514], ["N", 0.6667, 0.3333, 0.514], ["N", 0.8333, 0.6667, 0.514], ["N", 0.8333, 0.1667, 0.514], ["Ga", 0.0, 0.5, 0.4735], ["Ga", 0.1667, 0.8333, 0.4735], ["Ga", 0.0, 0.0, 0.4735], ["Ga", 0.1667, 0.3333, 0.4735], ["Ga", 0.3333, 0.6667, 0.4735], ["Ga", 0.3333, 0.1667, 0.4735], ["Ga", 0.5, 0.5, 0.4735], ["Ga", 0.6667, 0.8333, 0.4735], ["Ga", 0.5, 0.0, 0.4735], ["Ga", 0.6667, 0.3333, 0.4735], ["Ga", 0.8333, 0.6667, 0.4735], ["Ga", 0.8333, 0.1667, 0.4735], ["N", 0.1667, 0.6667, 0.4603], ["N", 0.3333, 1.0, 0.4603], ["N", 0.1667, 0.1667, 0.4603], ["N", 0.3333, 0.5, 0.4603], ["N", 0.5, 0.8333, 0.4603], ["N", 0.5, 0.3333, 0.4603], ["N", 0.6667, 0.6667, 0.4603], ["N", 0.8333, 1.0, 0.4603], ["N", 0.6667, 0.1667, 0.4603], ["N", 0.8333, 0.5, 0.4603], ["N", 0.0, 0.8333, 0.4603], ["N", 1.0, 0.3333, 0.4603], ["Ga", 0.1667, 0.6667, 0.4197], ["Ga", 0.3333, 1.0, 0.4197], ["Ga", 0.1667, 0.1667, 0.4197], ["Ga", 0.3333, 0.5, 0.4197], ["Ga", 0.5, 0.8333, 0.4197], ["Ga", 0.5, 0.3333, 0.4197], ["Ga", 0.6667, 0.6667, 0.4197], ["Ga", 0.8333, 1.0, 0.4197], ["Ga", 0.6667, 0.1667, 0.4197], ["Ga", 0.8333, 0.5, 0.4197], ["Ga", 0.0, 0.8333, 0.4197], ["Ga", 1.0, 0.3333, 0.4197], ["N", 0.0, 0.5, 0.4065], ["N", 0.1667, 0.8333, 0.4065], ["N", 0.0, 0.0, 0.4065], ["N", 0.1667, 0.3333, 0.4065], ["N", 0.3333, 0.6667, 0.4065], ["N", 0.3333, 0.1667, 0.4065], ["N", 0.5, 0.5, 0.4065], ["N", 0.6667, 0.8333, 0.4065], ["N", 0.5, 0.0, 0.4065], ["N", 0.6667, 0.3333, 0.4065], ["N", 0.8333, 0.6667, 0.4065], ["N", 0.8333, 0.1667, 0.4065], ["Ga", 0.0, 0.5, 0.3659], ["Ga", 0.1667, 0.8333, 0.3659], ["Ga", 0.0, 0.0, 0.3659], ["Ga", 0.1667, 0.3333, 0.3659], ["Ga", 0.3333, 0.6667, 0.3659], ["Ga", 0.3333, 0.1667, 0.3659], ["Ga", 0.5, 0.5, 0.3659], ["Ga", 0.6667, 0.8333, 0.3659], ["Ga", 0.5, 0.0, 0.3659], ["Ga", 0.6667, 0.3333, 0.3659], ["Ga", 0.8333, 0.6667, 0.3659], ["Ga", 0.8333, 0.1667, 0.3659], ["N", 0.1667, 0.6667, 0.3527], ["N", 0.3333, 1.0, 0.3527], ["N", 0.1667, 0.1667, 0.3527], ["N", 0.3333, 0.5, 0.3527], ["N", 0.5, 0.8333, 0.3527], ["N", 0.5, 0.3333, 0.3527], ["N", 0.6667, 0.6667, 0.3527], ["N", 0.8333, 1.0, 0.3527], ["N", 0.6667, 0.1667, 0.3527], ["N", 0.8333, 0.5, 0.3527], ["N", 0.0, 0.8333, 0.3527], ["N", 1.0, 0.3333, 0.3527], ["H", 0.3333, 1.0, 0.3316], ["H", 0.1667, 0.1667, 0.3316], ["H", 0.3333, 0.5, 0.3316], ["H", 0.5, 0.8333, 0.3316], ["H", 0.6667, 0.6667, 0.3316], ["H", 0.6667, 0.1667, 0.3316], ["H", 0.8333, 0.5, 0.3316], ["H", 0.0, 0.8333, 0.3316], ["H", 1.0, 0.3333, 0.3316], ["Ga", 0.0028, 0.5069, 0.998], ["Ga", 0.1728, 0.8426, 0.998], ["Ga", 0.0006, 0.0015, 0.0065], ["Ga", 0.1684, 0.3361, 0.9987], ["Ga", 0.3299, 0.66, 0.9993], ["Ga", 0.3346, 0.1724, 0.9988], ["Ga", 0.5026, 0.503, 0.9987], ["Ga", 0.6629, 0.8359, 0.9987], ["Ga", 0.4907, 0.991, 0.9979], ["Ga", 0.6661, 0.3336, 0.0064], ["Ga", 0.8344, 0.6706, 0.9988], ["Ga", 0.8382, 0.1745, 0.0], ["N", 0.167, 0.6725, 0.0124], ["N", 0.3358, 0.0067, 0.0129], ["N", 0.1669, 0.169, 0.0135], ["N", 0.3349, 0.4962, 0.0137], ["N", 0.4966, 0.8306, 0.0132], ["N", 0.5014, 0.3367, 0.0138], ["N", 0.6692, 0.6721, 0.0126], ["N", 0.8327, 0.0033, 0.0128], ["N", 0.6632, 0.163, 0.0123], ["N", 0.8339, 0.5028, 0.0128], ["N", 0.0022, 0.8349, 0.0134], ["N", 0.0034, 0.3407, 0.013], ["Ga", 0.1672, 0.6678, 0.0528], ["Ga", 0.3337, 0.0007, 0.0531], ["Ga", 0.1685, 0.1691, 0.0541], ["Ga", 0.3337, 0.4997, 0.0534], ["Ga", 0.4989, 0.8323, 0.0532], ["Ga", 0.4985, 0.3341, 0.0542], ["Ga", 0.6666, 0.6673, 0.053], ["Ga", 0.8314, 0.9998, 0.0541], ["Ga", 0.6652, 0.1639, 0.0538], ["Ga", 0.8355, 0.5021, 0.0539], ["Ga", 0.0009, 0.832, 0.0541], ["Ga", 0.0016, 0.3354, 0.0532], ["N", 0.0, 0.5, 0.067], ["N", 0.1667, 0.8333, 0.067], ["N", 0.0, 0.0, 0.067], ["N", 0.1667, 0.3333, 0.067], ["N", 0.3333, 0.6667, 0.067], ["N", 0.3333, 0.1667, 0.067], ["N", 0.5, 0.5, 0.067], ["N", 0.6667, 0.8333, 0.067], ["N", 0.5, 0.0, 0.067], ["N", 0.6667, 0.3333, 0.067], ["N", 0.8333, 0.6667, 0.067], ["N", 0.8333, 0.1667, 0.067], ["Ga", 0.0, 0.5, 0.1076], ["Ga", 0.1667, 0.8333, 0.1076], ["Ga", 0.0, 0.0, 0.1076], ["Ga", 0.1667, 0.3333, 0.1076], ["Ga", 0.3333, 0.6667, 0.1076], ["Ga", 0.3333, 0.1667, 0.1076], ["Ga", 0.5, 0.5, 0.1076], ["Ga", 0.6667, 0.8333, 0.1076], ["Ga", 0.5, 0.0, 0.1076], ["Ga", 0.6667, 0.3333, 0.1076], ["Ga", 0.8333, 0.6667, 0.1076], ["Ga", 0.8333, 0.1667, 0.1076], ["N", 0.1667, 0.6667, 0.1208], ["N", 0.3333, 1.0, 0.1208], ["N", 0.1667, 0.1667, 0.1208], ["N", 0.3333, 0.5, 0.1208], ["N", 0.5, 0.8333, 0.1208], ["N", 0.5, 0.3333, 0.1208], ["N", 0.6667, 0.6667, 0.1208], ["N", 0.8333, 1.0, 0.1208], ["N", 0.6667, 0.1667, 0.1208], ["N", 0.8333, 0.5, 0.1208], ["N", 0.0, 0.8333, 0.1208], ["N", 1.0, 0.3333, 0.1208], ["Ga", 0.1667, 0.6667, 0.1614], ["Ga", 0.3333, 1.0, 0.1614], ["Ga", 0.1667, 0.1667, 0.1614], ["Ga", 0.3333, 0.5, 0.1614], ["Ga", 0.5, 0.8333, 0.1614], ["Ga", 0.5, 0.3333, 0.1614], ["Ga", 0.6667, 0.6667, 0.1614], ["Ga", 0.8333, 1.0, 0.1614], ["Ga", 0.6667, 0.1667, 0.1614], ["Ga", 0.8333, 0.5, 0.1614], ["Ga", 0.0, 0.8333, 0.1614], ["Ga", 1.0, 0.3333, 0.1614], ["N", 0.0, 0.5, 0.1746], ["N", 0.1667, 0.8333, 0.1746], ["N", 0.0, 0.0, 0.1746], ["N", 0.1667, 0.3333, 0.1746], ["N", 0.3333, 0.6667, 0.1746], ["N", 0.3333, 0.1667, 0.1746], ["N", 0.5, 0.5, 0.1746], ["N", 0.6667, 0.8333, 0.1746], ["N", 0.5, 0.0, 0.1746], ["N", 0.6667, 0.3333, 0.1746], ["N", 0.8333, 0.6667, 0.1746], ["N", 0.8333, 0.1667, 0.1746], ["Ga", 0.0, 0.5, 0.2152], ["Ga", 0.1667, 0.8333, 0.2152], ["Ga", 0.0, 0.0, 0.2152], ["Ga", 0.1667, 0.3333, 0.2152], ["Ga", 0.3333, 0.6667, 0.2152], ["Ga", 0.3333, 0.1667, 0.2152], ["Ga", 0.5, 0.5, 0.2152], ["Ga", 0.6667, 0.8333, 0.2152], ["Ga", 0.5, 0.0, 0.2152], ["Ga", 0.6667, 0.3333, 0.2152], ["Ga", 0.8333, 0.6667, 0.2152], ["Ga", 0.8333, 0.1667, 0.2152], ["N", 0.1667, 0.6667, 0.2284], ["N", 0.3333, 1.0, 0.2284], ["N", 0.1667, 0.1667, 0.2284], ["N", 0.3333, 0.5, 0.2284], ["N", 0.5, 0.8333, 0.2284], ["N", 0.5, 0.3333, 0.2284], ["N", 0.6667, 0.6667, 0.2284], ["N", 0.8333, 1.0, 0.2284], ["N", 0.6667, 0.1667, 0.2284], ["N", 0.8333, 0.5, 0.2284], ["N", 0.0, 0.8333, 0.2284], ["N", 1.0, 0.3333, 0.2284], ["H", 0.3333, 1.0, 0.2495], ["H", 0.1667, 0.1667, 0.2495], ["H", 0.3333, 0.5, 0.2495], ["H", 0.5, 0.8333, 0.2495], ["H", 0.6667, 0.6667, 0.2495], ["H", 0.6667, 0.1667, 0.2495], ["H", 0.8333, 0.5, 0.2495], ["H", 0.0, 0.8333, 0.2495], ["H", 1.0, 0.3333, 0.2495], ["Y", 0.3557, 0.313, 0.6437], ["Zr", 0.5932, 0.3127, 0.7683], ["Zr", 0.9996, 0.2564, 0.8731], ["O", 0.0561, 0.1029, 0.8665], ["Y", 0.0303, 0.7037, 0.9358], ["O", 0.5672, 0.008, 0.6764], ["Zr", 0.2365, 0.996, 0.7627], ["Y", 0.1121, 0.2114, 0.8056], ["Y", 0.4166, 0.6057, 0.7052], ["O", 0.486, 0.6225, 0.9117], ["O", 0.1657, 0.9688, 0.8994], ["O", 0.0716, 0.7939, 0.7577], ["O", 0.8166, 0.1786, 0.6213], ["O", 0.2115, 0.1447, 0.6731], ["O", 0.8233, 0.8377, 0.8428], ["O", 0.244, 0.4325, 0.7894], ["Zr", 0.8359, 0.5078, 0.6375], ["O", 0.5529, 0.9012, 0.9013], ["O", 0.1172, 0.0193, 0.7925], ["O", 0.8377, 0.1775, 0.8995], ["O", 0.3046, 0.3005, 0.8319], ["O", 0.332, 0.6491, 0.6185], ["O", 0.0088, 0.9772, 0.6218], ["O", 0.8217, 0.6675, 0.6168], ["Zr", 0.6639, 0.6752, 0.64], ["O", 0.9536, 0.4279, 0.8634], ["Y", 0.9229, 0.4146, 0.8187], ["O", 0.3514, 0.8585, 0.7884], ["Y", 0.6323, 0.6362, 0.7545], ["O", 0.7534, 0.5892, 0.6672], ["O", 0.4756, 0.6756, 0.7881], ["O", 0.9108, 0.9857, 0.7217], ["O", 0.9402, 0.6909, 0.895], ["Y", 0.9921, 0.3104, 0.6453], ["Y", 0.1858, 0.7372, 0.7089], ["O", 0.5397, 0.4525, 0.7845], ["Y", 0.6119, 0.0986, 0.8777], ["O", 0.7962, 0.8323, 0.779], ["Y", 0.67, 0.4251, 0.7004], ["O", 0.9705, 0.2472, 0.8292], ["O", 0.1808, 0.8746, 0.9606], ["Y", 0.6831, 0.6923, 0.9384], ["O", 0.339, 0.9328, 0.7316], ["Y", 0.3748, 0.0962, 0.6999], ["O", 0.4934, 0.9955, 0.6191], ["O", 0.7929, 0.8319, 0.9022], ["O", 0.5108, 0.5052, 0.6212], ["Y", 0.4383, 0.8091, 0.646], ["O", 0.8525, 0.6907, 0.9614], ["O", 0.343, 0.2065, 0.9622], ["Y", 0.5226, 0.052, 0.8121], ["Y", 0.1134, 0.4183, 0.7451], ["Y", 0.61, 0.7702, 0.877], ["O", 0.603, 0.9488, 0.8437], ["Y", 0.0097, 0.3518, 0.9377], ["O", 0.5261, 0.6297, 0.8402], ["Y", 0.3414, 0.3869, 0.933], ["O", 0.7053, 0.2765, 0.7963], ["O", 0.9934, 0.4926, 0.6202], ["O", 0.1529, 0.3169, 0.9611], ["O", 0.4716, 0.9616, 0.9602], ["O", 0.3664, 0.2521, 0.9049], ["Y", 0.7259, 0.9649, 0.6932], ["O", 0.8401, 0.1907, 0.9626], ["Y", 0.4943, 0.8865, 0.7504], ["Y", 0.628, 0.1711, 0.6452], ["O", 0.173, 0.3198, 0.6229], ["Y", 0.9559, 0.8145, 0.811], ["O", 0.5907, 0.7792, 0.7295], ["Zr", 0.091, 0.1516, 0.7036], ["O", 0.1883, 0.6834, 0.909], ["O", 0.1963, 0.3612, 0.7094], ["O", 0.5079, 0.2686, 0.6706], ["Zr", 0.8274, 0.0178, 0.7567], ["O", 0.2203, 0.1027, 0.7312], ["O", 0.9411, 0.15, 0.6787], ["O", 0.5235, 0.5083, 0.9614], ["O", 0.5388, 0.5081, 0.7169], ["O", 0.4225, 0.1349, 0.7815], ["O", 0.1407, 0.3622, 0.9023], ["O", 0.0545, 0.5101, 0.7799], ["O", 0.8168, 0.3675, 0.6666], ["Zr", 0.9715, 0.8807, 0.8789], ["O", 0.9977, 0.2021, 0.7644], ["Zr", 0.4232, 0.4813, 0.8126], ["O", 0.581, 0.7371, 0.6715], ["Y", 0.3435, 0.067, 0.9321], ["O", 0.1684, 0.8272, 0.6182], ["O", 0.2946, 0.6458, 0.7425], ["Y", 0.3823, 0.7403, 0.929], ["O", 0.4623, 0.1139, 0.8507], ["O", 0.2015, 0.8977, 0.6781], ["O", 0.3065, 0.6142, 0.9634], ["O", 0.6746, 0.3558, 0.6176], ["O", 0.9911, 0.5136, 0.96], ["Y", 0.6577, 0.833, 0.8144], ["Y", 0.287, 0.1483, 0.8673], ["O", 0.008, 0.5351, 0.7256], ["Zr", 0.9456, 0.5938, 0.7611], ["O", 0.3187, 0.1396, 0.6194], ["Y", 0.0906, 0.6581, 0.869], ["O", 0.5574, 0.1381, 0.9168], ["O", 0.0732, 0.8328, 0.8479], ["O", 0.656, 0.9838, 0.7843], ["O", 0.6633, 0.8512, 0.9606], ["O", 0.7473, 0.5112, 0.747], ["O", 0.5555, 0.2429, 0.7294], ["O", 0.3025, 0.6855, 0.6822], ["Y", 0.6709, 0.0421, 0.9372], ["O", 0.6547, 0.825, 0.6193], ["Zr", 0.2672, 0.6475, 0.7926], ["Zr", 0.1606, 0.9668, 0.6405], ["O", 0.1821, 0.6176, 0.8288], ["O", 0.7064, 0.0532, 0.7318], ["O", 0.8911, 0.5964, 0.8017]]}, "definitions": "The barrier for holes is the channel's valence edge less the insulator's, and that for electrons is the insulator's conduction edge less the channel's. By our own rule, the glass's valence edge passes over one filled level for every 20 anions, which in oxides usually puts it 0.2 to 0.7 eV under the highest, and with nitrogen can put it further. Its conduction edge passes over up to as many empty levels that are spread over fewer than ten atoms.", "run_times": ["r²SCAN and HSE06 on the channel's crystal (4 atoms): 11 s on 16 vCPUs (Intel Xeon).", "melt, quench and vibrations of the glass with PET-MAD, 6 runs (98 atoms): 1,967 to 2,085 s each on 4 vCPUs (AMD EPYC).", "r²SCAN relaxation of the glass in the DFT code, 6 runs (98 atoms): 103 to 769 s each on 16 vCPUs (AMD EPYC, Intel Xeon).", "levels of the glass in the DFT code, once with HSE06 and twice with dielectric-dependent PBE0, 6 runs (98 atoms): 238 to 758 s each on 16 vCPUs (AMD EPYC, Intel Xeon).", "melt and quench of the insulator on the channel with PET-MAD, 10 runs (283 atoms): 1,321 to 1,735 s each on 16 vCPUs (AMD EPYC).", "r²SCAN relaxation of the stack in the DFT code, 10 runs (373 atoms): 359 to 1,157 s each on 16 vCPUs (AMD EPYC, Intel Xeon)."]}